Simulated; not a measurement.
{"formula": "SrSe", "space_group": "Fm-3m", "property": "the elastic constants, and the bulk, shear and Young's moduli", "method": {"name": "small strains, starting from the crystal as relaxed in rVV10", "program": "VASP 6.6.1", "run_in": "rVV10", "as_run": ["VASP strained the relaxed crystal, in rVV10."], "in_general": "The cell is strained slightly along each independent direction, its atoms are relaxed, and the elastic constants are read from the stresses, in the ground state's own method and magnetic order. The moduli are Hill's means for a dense polycrystal at 0 K. They say how a perfect crystal gives at first, and nothing of when it yields or breaks. Our DFT code, VASP or ABINIT gives the forces and stresses, and our own scripts fit the constants to them. Outside our DFT code they also relax the atoms, and they correct VASP's stress for its cutoff."}, "notes": ["VASP strained the relaxed crystal, in rVV10."], "values": {"bulk_modulus_in_GPa": 44, "shear_modulus_in_GPa": 28, "Young's_modulus_in_GPa": 69}, "structure": {"cell": {"a": 6.303}, "sites": [["Sr", "4a", 0, 0, 0], ["Se", "4b", 0.5, 0.5, 0.5]], "relaxed_in": "rVV10", "starting_structure": "a measured one from the Crystallography Open Database"}, "notes_on_the_results": {"notes": ["Elastic constants in GPa (atoms relaxed under strains of about 1%): C₁₁ = 101, C₁₂ = 14.7, C₄₄ = 20.9.", "A polycrystal, by Hill's mean: bulk modulus 43.5 GPa, shear modulus 28.1 GPa, Young's modulus 69.4 GPa, Poisson's ratio 0.23."]}, "run_times": {"this_calculation": ["The learned potential PET-OMat, finite-difference Hessian to precondition DFT's relaxation, 2 runs (2 atoms): 1 s each on 4 vCPUs (AMD EPYC).", "VASP, rVV10 relaxation in a fixed cell for the elastic constants, 2 runs (2 atoms, 7×7×7 k-mesh, 1 step): 17 to 26 s each on 16 vCPUs (AMD EPYC).", "Together these used 12 vCPU-minutes."]}}